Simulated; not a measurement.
{"step": "Ir(C2H5)(CO)3* → Ir(C2H4)(CO)3* + H*", "face": "IrAl(110)", "about": "Part of a network of reactions for the thermal atomic layer deposition of IrAl on itself. The slab was cut from the crystal at rev-vdW-DF2's lattice (a = 3.006 Å), and is 6.5 Å thick, with its lowest 50% of atoms held and Al and Ir outermost. In rev-vdW-DF2 it had the lowest surface energy, by only 1 to 3%, of 8 endings of 5 low-index faces that aren't polar, each in its smallest cell, at chemical potentials midway between those of the film's equilibria with its two neighbouring solids. In rev-vdW-DF2's tests of this slab with Cl, CO and an adatom, a finer k-mesh than the energies' moved an energy of adsorption by up to 0.04 eV (2.2%), a wider cell (where the site was the same) by 0.02 eV (1.0%), and more held layers by 0.08 eV (4.1%), where the percentages are of those energies' mean size.", "method": "Plane-wave PAW DFT in our DFT code. rev-vdW-DF2 made the structures and vibrations, from starts that learned potentials proposed, and r²SCAN+rVV10, optB88-vdW and RPBE are single points on those structures. optB88-vdW is close kin to rev-vdW-DF2, so their agreement shows little, and RPBE has no dispersion, so it binds large fragments too weakly. A star marks what is adsorbed. Each fragment is alone in its cell on a clean face, where a film that grows is crowded and rough. Energies are electronic, with no zero-point energy unless they say so. The slab is Al32Ir32, with its lowest 32 atoms held, in a cell of 1.02 nm² by 25 Å, with a dipole correction. Its k-mesh is 2×2 shifted for structures and 3×3 for energies, which are extrapolated from a Gaussian smearing of 0.2 eV. Each energy had a search for lower electronic states. rev-vdW-DF2's also tested for a magnet, and the other methods have spin only where it found one. Wavenumbers are with the slab held still, so by the reduced mass the stretch of a bond to one of its atoms is too low, by up to about half where that atom is much the lighter. Reactants and products are each at their lowest found, and apart, from runs that aren't among those timed here. Atoms count as bonded within 1.22 times the sum of their covalent radii plus 0.1 Å, and hollows of different stacking aren't told apart.", "search": "The learned potential PET-MAD began 18 scans and 40 guesses with the bonds half made, and refined the lowest, which it also tried at 24 other places. Another learned potential climbed from 32 copies of the lowest tops. DFT tried 3 of the lowest paths, and a lower one may exist. Moves between sites and conformers are taken to be faster than the step. One calculator jumped between all these structures, which is the likely cause of any warning on its trajectory's energy.", "known_errors": ["Against 15 barriers of small molecules on Ru, Rh, Ir and NiAl, derived from measurements (three are those of functionals that match molecular beams, one of them RPBE), the mean absolute error was 0.41 eV (46% of the mean size) in rev-vdW-DF2, 0.50 (55%) in r²SCAN+rVV10, 0.35 (39%) in optB88-vdW and 0.16 (18%) in RPBE. On average rev-vdW-DF2 put the 7 from the gas 0.56 eV (77%) too low, the 5 splittings on the surface 0.29 eV (31%) too low and the 3 recombinations 0.28 eV (22%) too high. In rev-vdW-DF2, 29 differences between them of over 0.2 eV (0.87 on average) were 58% off, and 86% had the right sign. So rev-vdW-DF2 missed our pass mark (0.2 eV and 25%, with differences under 50% off and 85% right in sign). RPBE met it. Trends between faces are barely tested. No measured case had a halogen, a precursor or a large ligand, or was on Mo or a silicide.", "In all 26 whole reactions that were checked against tabulated enthalpies (of metal halides, carbonyls and RuO₄), all four methods put the way from the gaseous precursor to the film too far uphill, by a mean 1.6 to 1.9 eV a molecule (47% to 57% of the mean size). Their spread doesn't show this error, and how it's shared among the steps is unknown.", "A random 162 steps were searched again on PET-MAD alone, about three times as hard and from another seed. In rev-vdW-DF2 its top was over 0.1 eV lower (about 14% of a typical barrier) in 24, and that much higher in 11. Only 10 of the lower ones were converged saddles that lead to the products, and those were at most 0.5 eV lower.", "As a test of the program alone, VASP made r²SCAN+rVV10 single points on the same structures for 1099 steps of smaller fragments without spin. Its barriers differed from our DFT code's by a mean 0.004 eV (0.6% of their mean size), and by at most 0.03."], "outcome": "The top is a saddle that was converged on DFT's forces, with a negative curvature along its mode. DFT relaxations from its two sides gave the structures before and after it. Those could stop at 0.05 eV/Å, so either may be a shelf and no true minimum.", "top_above_the_reactants_eV": {"rev-vdW-DF2": 0.84, "r²SCAN+rVV10": 0.75, "optB88-vdW": 0.97, "RPBE": 1.08, "range": "0.33 eV, 36% of their mean size (0.22 eV without RPBE)"}, "reaction_energy_eV": {"rev-vdW-DF2": -0.34, "r²SCAN+rVV10": -0.37, "optB88-vdW": -0.25, "RPBE": -0.13, "range": "0.24 eV, 88% of their mean size (0.12 eV without RPBE)", "signs": "agree"}, "rates": {"about": "By transition-state theory, at kT/h over the highest in free energy of the top and the two sides, with no tunnelling, diffusion or count of equivalent paths. Where two fragments meet, a constant is per site, and is to be multiplied by both coverages. The adsorbate's atoms vibrate harmonically on a rigid slab, with imaginary modes and those under 50 cm⁻¹ raised to that, which understates the entropy of what is loosely bound.", "°C": [200, 300, 400], "forward": {"rev-vdW-DF2_zero_point_change_to_the_top_eV": -0.14, "rev-vdW-DF2_prefactor_over_the_top_at_300_°C_per_s": "1.4e+12", "log10_rate_constant_per_s": {"rev-vdW-DF2": [4.7, 6.0, 7.0], "r²SCAN+rVV10": [5.6, 6.7, 7.6], "optB88-vdW": [3.3, 4.9, 6.0], "RPBE": [2.1, 3.9, 5.1], "range": [3.5, 2.8, 2.5], "range_without_RPBE": [2.3, 1.8, 1.6]}}, "backward": {"rev-vdW-DF2_zero_point_change_to_the_top_eV": -0.03, "rev-vdW-DF2_prefactor_over_the_top_at_300_°C_per_s": "2.2e+12", "log10_rate_constant_per_s": {"rev-vdW-DF2": [0.1, 2.3, 3.8], "r²SCAN+rVV10": [0.7, 2.7, 4.2], "optB88-vdW": [-0.4, 1.9, 3.4], "RPBE": [-0.2, 2.0, 3.5], "range": [1.1, 0.8, 0.8], "range_without_RPBE": [1.1, 0.8, 0.8]}}}, "in_rev-vdW-DF2": {"apart": {"Ir(C2H5)(CO)3*": "Ir to 1 Al and 2 Ir; C to 1 Ir (×2)", "Ir(C2H4)(CO)3*": "Ir to 2 Al and 2 Ir; C to 1 Ir (×2)", "H*": "H to 1 Ir"}, "along_the_path": {"before": {"eV_against_the_top_on_the_structures_mesh": -0.86, "parting_C5–H7_Å": 1.1, "bonded": "Ir to 1 Al and 2 Ir; C to 1 Ir (×2)"}, "top": {"eV_against_the_top_on_the_structures_mesh": 0.0, "parting_C5–H7_Å": 1.53, "bonded": "Ir to 1 Al and 2 Ir; C to 1 Ir (×3); H to 1 Ir"}, "after": {"eV_against_the_top_on_the_structures_mesh": -0.39, "parting_C5–H7_Å": 2.19, "bonded": "Ir to 1 Al and 2 Ir; C to 1 Ir (×3); H to 1 Al and 1 Ir"}}, "at_the_top": {"bonds_to_the_slab_Å": {"Ir1–Al(s)": [2.4], "Ir1–Ir(s)": [2.82, 2.82], "C5–Ir(s)": [2.4], "H7–Ir(s)": [1.63], "C9–Ir(s)": [1.91], "C13–Ir(s)": [1.97]}, "own_bonds_Å": {"Ir1–C2": 2.13, "C2–C5": 1.53, "Ir1–C9": 2.32, "C9–O10": 1.17, "Ir1–C11": 1.86, "C11–O12": 1.16, "Ir1–C13": 2.18, "C13–O14": 1.18}, "bader_charge_e": -0.94, "bader_charges_e": {"Ir1": 0.0, "C2": -0.12, "C5": -0.11, "C9": 0.79, "O10": -1.08, "C11": 0.96, "O12": -1.09, "C13": 0.78, "O14": -1.1}, "work_function_eV": {"clean": 5.22, "with_it": 5.11}, "d_band_centre_of_the_bonded_atoms_when_clean_eV": -1.69, "largest_move_of_a_slab_atom_Å": 0.24, "wavenumbers_cm-1": "763i 55 58 69 77 80 95 138 140 157 198 217 263 286 301 376 431 443 450 456 456 469 498 519 541 726 778 968 1053 1103 1203 1230 1398 1403 1806 1869 2005 2032 2877 2885 2926 3035", "structure_Å": "Ir1 0.00 0.00 1.99; C2 1.92 0.55 2.73; H3 1.88 0.54 3.83; H4 2.15 1.60 2.45; C5 3.04 -0.39 2.30; H6 3.93 -0.13 2.90; H7 4.22 -0.48 1.34; H8 2.81 -1.44 2.49; C9 -0.30 2.30 1.86; O10 -0.43 2.83 2.90; C11 0.14 -1.56 3.00; O12 0.24 -2.52 3.63; C13 -2.17 -0.24 1.90; O14 -2.89 -0.19 2.84; Al(s) 0.84 -0.62 -0.17; Ir(s) -0.14 1.99 -0.01; Ir(s) -1.92 -0.42 -0.04; Ir(s) 3.41 -0.47 -0.07"}}, "run_times": ["a search for a fragment's poses with the learned potential PET-MAD (78 atoms): 1,144 s on 16 vCPUs (Intel Xeon).", "a search for a step's saddles with the learned potential PET-MAD (78 atoms): 707 s on 16 vCPUs (AMD EPYC).", "rev-vdW-DF2 search for a saddle and its ends in our DFT code, with the learned potential PET-MAD choosing the steps, 2 runs (78 atoms): 1,569 to 2,375 s each on 16 vCPUs (Intel Xeon).", "rev-vdW-DF2 relaxation of a slab in our DFT code (64 atoms): 18 s on 16 vCPUs (AMD EPYC).", "rev-vdW-DF2 single point on a slab in our DFT code, with a search for lower electronic states, 3 runs (64 to 78 atoms): 13 to 540 s each on 16 vCPUs (AMD EPYC, Intel Xeon).", "r²SCAN+rVV10 single point on a slab in our DFT code, with a search for lower electronic states, 2 runs (64 to 78 atoms): 79 to 96 s each on 16 vCPUs (AMD EPYC).", "optB88-vdW single point on a slab in our DFT code, with a search for lower electronic states, 2 runs (64 to 78 atoms): 30 to 43 s each on 16 vCPUs (AMD EPYC).", "RPBE single point on a slab in our DFT code, with a search for lower electronic states, 2 runs (64 to 78 atoms): 19 to 68 s each on 16 vCPUs (AMD EPYC, Intel Xeon).", "searches for saddles and their ends with a learned potential, and not DFT (78 atoms): 13 s on one shared H100.", "rev-vdW-DF2 force constants of an adsorbate by finite differences in our DFT code, 3 runs (78 atoms): 246 to 648 s each on 16 vCPUs (AMD EPYC, Intel Xeon)."]}